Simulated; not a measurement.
{"formula": "NaTiSn(PO4)3", "space_group": "R3c", "property": "Mössbauer parameters", "of": {"nucleus": "119Sn"}, "method": {"name": "r²SCAN", "program": "dft", "known_error": "In our tests its isomer shifts missed 27 measured ones by 0.12 mm/s on average, and its splittings were typically a quarter off, and too large for tin(II)."}, "notes": ["The parameters are for atoms at rest. Velocities are for the γ ray of 23.87 keV. The splitting has the sign of eQVzz, for the excited level's tabulated quadrupole moment Q of −132 mb (Stone, IAEA, INDC(NDS)-0833, 2021).", "The isomer shift is against CaSnO₃ or SnO₂, from the density at the nucleus by a straight line that is fitted to the measured shifts of 27 sites. How well it ranks similar crystals hasn't been tested.", "Spin–orbit coupling is left out, which can move the gradients at and beside Sn. In our tests it moved some heavy elements' by next to nothing, and Bi's in Bi₂Se₃ by over half.", "The remaining notes are on the crystal's structure and ground state.", "In a wide-gap oxide of Ti, V, Nb, Ta, Mo or W, the gap in r²SCAN is typically 0 to 15% below the measured edge of absorption, by our tests."], "values": {"sites": {"Sn": {"isomer_shift_mm_per_s": -0.37, "quadrupole_splitting_mm_per_s": -0.07, "Vzz_1e21_V_per_m2": 0.87, "asymmetry": 0, "Vzz_axis": "along c"}}}, "structure": {"cell": {"a": 8.605, "c": 21.993}, "sites": [["Na", "6a", 0, 0, -0.0002], ["Ti", "6a", 0, 0, 0.1434], ["Sn", "6a", 0, 0, 0.3535], ["P", "18b", 0.0035, 0.2923, 0.2485], ["O", "18b", 0.0146, 0.1882, 0.9126], ["O", "18b", 0.0174, 0.1946, 0.1921], ["O", "18b", 0.1478, 0.4582, 0.9732], ["O", "18b", 0.1752, 0.4756, 0.2525]], "relaxed_in": "r²SCAN", "starting_structure": "a calculated one from the Materials Project"}, "ground_state": {"method": "r²SCAN", "program": "dft", "energy_above_hull_meV_per_atom": 4, "magnetic_order": "none"}, "notes_on_the_results": {"notes": ["By Löwdin's projections, Sn's valence shell holds 0.72 s and 1.39 p electrons, of which the p orbital along the axis of Vzz holds 0.46 electrons, and the two across it 0.46 each on average. These counts move charge from anions to cations, so they compare only between sites with like neighbours, and to about 0.03 electron. In our tests an imbalance of under 0.2 electron followed the gradient poorly. In a few test crystals an s electron was worth about +3.6 mm/s of shift, and a p electron −0.4."]}, "run_times": {"this_property": ["r²SCAN single point with electric field gradients (36 atoms, 108 k-points): 17 s on 16 vCPUs (Intel Xeon).", "r²SCAN single point (36 atoms, 108 k-points): 30 s on 16 vCPUs (Intel Xeon).", "Together these used 13 vCPU-minutes."]}}